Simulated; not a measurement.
{"formula": "Mg14ZrCu", "space_group": "Amm2", "property": "Bader charges", "method": {"name": "r²SCAN, with Bader's analysis of an all-electron density by linearised augmented plane waves (LAPW), on the structure that was relaxed by PAW", "program": "The DFT code, after a first analysis in the DFT code", "known_error": "LAPW is used since a first analysis by PAW showed a very flat density between the atoms. There a small change of the density can create, remove or multiply the electrons outside the atoms, and the DFT code warns that even a small error or strain can change an atom's charge by over 1 e. We give no figure for LAPW's own error, and these values are for one functional, one volume and one k-mesh, and for its default basis. A larger basis can still change or remove a faint maximum."}, "notes": ["Sites are numbered by element in the order of the structure's list, and are given only where an element's atoms differ by 0.05 e or more.", "A Bader charge is not an oxidation state: in a salt it's usually smaller, and in an alloy it also counts how the atoms share the space.", "Our own script averages the atoms' charges, and gives any maximum of the density on a bond between two like atoms of a non-metal or metalloid to those atoms.", "Electrons between the atoms, as in an electride, count as an atom's unless the density has a maximum there."], "structure": {"cell": {"a": 10.016, "b": 6.168, "c": 11.156}, "sites": [["Mg", "2a", 0, 0, 0], ["Mg", "2a", 0, 0, 0.4978], ["Mg", "4c", 0.2468, 0, 0.662], ["Mg", "4c", 0.2797, 0, 0.1486], ["Mg", "4d", 0, 0.2448, 0.2487], ["Mg", "4e", 0.5, 0.2385, 0.7642], ["Mg", "8f", 0.2574, 0.249, 0.4136], ["Zr", "2b", 0.5, 0, 0.5124], ["Cu", "2b", 0.5, 0, 0.984]], "relaxed_in": "r²SCAN", "starting_structure": "a calculated one from the Alexandria database"}, "values": {"mean_charges_e": {"Mg": 0.61, "Zr": -3.73, "Cu": -3.59}, "charges_of_unlike_sites_e": {"Mg1": 0.11, "Mg2": -0.87, "Mg3": 0.34, "Mg4": 1.0, "Mg5": 0.33, "Mg6": 1.03, "Mg7": 0.96}, "mean_basin_volumes_Å3": {"Mg": 16.1, "Zr": 61.3, "Cu": 46.6}, "electrons_outside_the_atoms_per_formula_unit": 1.16}, "ground_state": {"method": "r²SCAN", "program": "dft", "energy_above_hull_meV_per_atom": 63, "magnetic_order": "none"}, "notes_on_the_results": {"notes": ["The density has maxima away from the nuclei, whose 1.16 electrons per formula unit belong to no atom.", "Those maxima are faint: on the way to a nearby nucleus the density falls by at most 0.4%. The charges of a formula unit's atoms add up to the electrons outside the atoms, and so depend on them too.", "Without the faint maxima, the charge of one of Mg's sites would be about 0.41 e lower, by a rough estimate that shares each maximum equally among its nearest atoms.", "A run by PAW on the same build, with a cutoff of 700 eV, has 1.08 electrons per formula unit outside the atoms, and the same charges within 0.04 e.", "The basins leave out 3% of the cell, where the density is under 0.001 electrons per bohr³ or belongs to no atom."]}, "run_times": {"this_property": ["r²SCAN single point with Bader charges (16 atoms, 648 k-points): 73 s on 16 vCPUs (Intel Xeon).", "r²SCAN all-electron LAPW single point with Bader charges (16 atoms, 648 k-points): 9.5 min on 4 vCPUs (Intel Xeon).", "r²SCAN single point with Bader charges (16 atoms, 648 k-points, 700 eV cutoff): 6.0 min on 4 vCPUs (Intel Xeon).", "Together these used 81 vCPU-minutes."]}}